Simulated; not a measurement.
{"formula": "Ba2MnInS5", "space_group": "Cmc2_1", "property": "band gap and magnetic moments under pressure", "method": {"name": "r²SCAN+rVV10, from cells of slightly less and more volume with the shape and atoms relaxed, at 0 K", "program": "dft", "known_error": "In our tests of r²SCAN on nine mostly stiff crystals without moments, the gap's dE/d ln V was on average 1.0 eV from the measured one and its dE/dP 7 meV per GPa, though a soft crystal's error per GPa can be many times that, and those tests say nothing of a magnet's slopes."}, "notes": ["The remaining notes are on the crystal's structure and ground state.", "Without a U, the gap in r²SCAN+rVV10 of a compound with moments on an open d shell can be several times too narrow.", "r²SCAN+rVV10 can choose the wrong magnetic order, or give one to a crystal that really has none."], "structure": {"cell": {"a": 4.128, "b": 17.627, "c": 12.388}, "sites": [["Ba", "4a", 0, 0.1237, 0], ["Ba", "4a", 0, 0.1251, 0.3666], ["Mn", "4a", 0, 0.4375, 0.2475], ["In", "4a", 0, 0.2061, 0.6683], ["S", "4a", 0, 0.039, 0.6703], ["S", "4a", 0, 0.3063, 0.036], ["S", "4a", 0, 0.3115, 0.3165], ["S", "4a", 0, 0.3466, 0.6825], ["S", "4a", 0, 0.4953, 0.4066]], "relaxed_in": "r²SCAN+rVV10", "starting_structure": "a calculated one from the Alexandria database"}, "values": {"gap_slope_with_pressure_meV_per_GPa": 32.2, "gap_slope_with_log_volume_eV": -1.44, "least_direct_gap_slope_with_log_volume_eV": -1.23, "log_moment_slope_with_log_volume": 0.16, "hydrostatic_bulk_modulus_GPa": 44.8}, "ground_state": {"method": "r²SCAN+rVV10", "program": "dft", "energy_above_hull_meV_per_atom": 83, "band_gap_eV": 0.31, "magnetic_order": "antiferromagnetic"}, "notes_on_the_results": {"notes": ["With 1% less and more volume (steps of 0.01 in ln V), and the shape and atoms relaxed, in the same magnetic order, the pressure changes by +0.46 and −0.44 GPa, which is a bulk modulus of 44.8 GPa. Each 1% of volume changes a by 0.10%, b by 0.39% and c by 0.51%.", "The r²SCAN+rVV10 gap changes by +15 meV when squeezed and by −14 meV when stretched, so dE/d ln V is −1.44 eV and dE/dP is 32.2 meV per GPa.", "The least direct gap changes by +13 meV when squeezed and by −12 meV when stretched, so its dE/d ln V is −1.23 eV and its dE/dP is 27.4 meV per GPa.", "The integral of the spin density's size, which is 0.49 μB per atom, changes by −0.17% when squeezed and by +0.15% when stretched, so d ln m/d ln V is 0.16."]}, "run_times": {"this_property": ["r²SCAN+rVV10 relaxation in a fixed cell, 9 runs (36 atoms, 48 k-points, spin-polarised): from 84 s (4 steps) to 2.8 min (7 steps) on 16 vCPUs (AMD EPYC), summing to 18 min.", "r²SCAN+rVV10 single point with band energies, 3 runs (36 atoms, 48 k-points, bands at 25 k-points, spin-polarised): 65 to 77 s each on 16 vCPUs (AMD EPYC), summing to 3.5 min.", "Together these used 5.6 vCPU-hours."]}}